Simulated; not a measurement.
{"material": "amorphous HfO₂", "defect": "interstitial B", "method": "These results are calculated by density functional theory, in the hybrid HSE06 unless a key names another functional. The film is modelled by 6 periodic cells, with no surface, which were chosen from 12 for a low energy and a wide gap. First the learned potential PET-MAD-S 1.6 quenched them from the melt at about 70 K/ps, with springs to keep hot anions from pairing. r²SCAN then aged each by keeping whichever of over 100 local disturbances lowered it, and r²SCAN+rVV10 relaxed it to zero stress. Plain r²SCAN then relaxed its atoms once more. Each site is a random hollow of a cell. The film only relaxes about the defect, and isn't melted or annealed with it, so an impurity that was there during growth may be bonded otherwise. The search can move the defect by a bond or more, and to another place at each charge. Our plane-wave PAW DFT code relaxed each charge at fixed volume and spin, first in r²SCAN (500 eV) from distorted starts and from the neighbouring charges' structures, and then in HSE06 (450 eV) from the best of those, at Γ. Spin–orbit coupling and zero-point motion are left out. Charged cells have Kumagai and Oba's correction, and vertical levels that of Gake et al., both in our own code, with the film's dielectric constants from perturbation theory in r²SCAN, at Γ in one to three of its cells.", "known_error": "In our tests, mostly on vacancies, H and main-group guests in oxides and nitrides, a site's thermodynamic level in HSE06 moved by 0.05 eV in VASP at the same structures (root mean square), by 0.2 in a cell four times as large, and by 0.2 with 60% more starts, which moved a mean of six sites by 0.1. Most hardly moved, and a few by 1 eV or more. Those starts moved HSE06's vertical levels by 0.4 eV, and formation energies in both HSE06 and r²SCAN by 0.2, apart from two sites in Si₃N₄. Where we compared them, HSE06's gaps of such cells lay from about 1.5 eV under measured ones (SiO₂ and AlN) to about 1 over (Nb₂O₅), so whether a level near an edge is in a real film's gap isn't settled.", "check_against_measurements": "In HSE06, eleven vertical levels in amorphous oxides were 0.9 eV from measured absorption, photoemission and detrapping energies (root mean square), which misses our bar of 0.6, though an absorption also has the attraction that these leave out. The error in a change was 1.2 eV, against 2.1 for predicting none. HSE06's thermodynamic levels in two silicate glasses failed against redox potentials in melts: under 80% of pairs were in order, and changes were worse than predicting none. A melt compensates each charge and these cells don't, and the errors follow the defect's charge, by about 1 eV for each unit.", "definitions": "A level is the Fermi level at which two relaxed charges are equal in energy, whatever barrier lies between them. A vertical level keeps the atoms of its first charge, and has no attraction between electron and hole. Each method's edges are its own highest filled and lowest empty levels of the same cell with nothing added. They can be tail states, and they and the film's own traps can lie on the miscoordinated atoms that a fast quench leaves. U is the level at which a charge gains an electron less that at which it loses one. It is given only at sites where every carrier is on or beside the defect, and the spin on the B changes in both steps with no bond between anions made or broken, so its mean needn't be the difference of the mean levels. A carrier counts as spread if under about half of it lies in a sphere of 15 atoms' volume. So small a cell can't hold a shallow, hydrogen-like state. A state with no unpaired electron is spin-restricted. Each method has its own state of each charge, which is the lowest that it found, except that one with a spread carrier has to be 0.7 eV lower to count, and one with a carrier trapped elsewhere 0.5 eV. Charges that weren't tried can be lower, as the film itself can trap further carriers. A bond is any contact within 0.45 Å of the covalent radii's sum that no third atom bridges at over 80°. Formation energies have the Fermi level at the method's own valence edge, and exchange atoms with α-rhombohedral B. They leave out what the glass itself gained, where undoing the defect shows a gain. If the B held all the change, its formal valence would be the charge. An atom's spin or share is that in its Voronoi cell.", "charges_tried": ["+3", "+2", "+1"], "site": "2 of 6", "place_angstrom": [4.37, 1.29, 10.65], "the_host_cells_atoms_by_number_of_bonds_in_r2scan": {"Hf": {"6": 9, "7": 20, "8": 6, "9": 1}, "O": {"2": 1, "3": 37, "4": 32, "5": 2}}, "structure_before_relaxing_made_from_the_r2scan_host": {"lattice_angstrom": [[10.716, 0.198, -0.135], [0.195, 10.856, 0.181], [-0.131, 0.181, 10.721]], "positions_angstrom": {"Hf1": [1.67, 3.96, 5.41], "Hf2": [6.84, 9.04, 3.73], "Hf3": [1.4, 0.49, 5.13], "Hf4": [10.37, 1.7, 2.47], "Hf5": [6.75, 5.89, 2.44], "Hf6": [5.94, 1.47, 8.75], "Hf7": [9.3, 11.17, 10.78], "Hf8": [10.06, 5.91, 7.61], "Hf9": [9.34, 3.9, 4.69], "Hf10": [2.89, 4.46, 9.14], "Hf11": [5.9, 4.32, 7.35], "Hf12": [5.94, 4.17, 10.67], "Hf13": [2.96, 1.64, 7.52], "Hf14": [10.06, 9.2, 4.92], "Hf15": [5.26, 6.97, 9.06], "Hf16": [3.14, 9.58, 9.57], "Hf17": [7.66, 6.71, 5.67], "Hf18": [6.6, 9.41, 0.5], "Hf19": [2.44, 4.19, 1.81], "Hf20": [4.82, 9.37, 6.46], "Hf21": [9.97, 4.2, 0.06], "Hf22": [1.61, 8.99, 2.24], "Hf23": [10.19, 6.52, 2.88], "Hf24": [7.77, 9.19, 8.01], "Hf25": [6.88, 1.93, 2.2], "Hf26": [0.23, 10.12, 8.13], "Hf27": [4.4, 6.13, 4.87], "Hf28": [4.11, 7.13, 1.28], "Hf29": [2.0, 7.46, 6.84], "Hf30": [1.72, 1.21, 0.14], "Hf31": [8.98, 7.84, 10.76], "Hf32": [9.47, 2.66, 7.6], "Hf33": [4.57, 2.64, 4.63], "Hf34": [1.31, 6.86, 10.36], "Hf35": [4.22, 10.75, 2.73], "Hf36": [7.54, 0.67, 5.51], "O37": [5.91, 6.32, 6.53], "O38": [1.08, 9.46, 6.24], "O39": [8.3, 10.36, 4.19], "O40": [10.89, 7.74, 1.1], "O41": [1.42, 5.94, 8.25], "O42": [3.9, 3.96, 0.49], "O43": [8.36, 4.91, 6.44], "O44": [4.77, 8.72, 10.52], "O45": [1.63, 2.27, 1.87], "O46": [2.92, 12.92, 5.52], "O47": [9.86, 4.17, 8.78], "O48": [5.77, 6.01, 0.48], "O49": [3.08, 4.05, 3.8], "O50": [10.38, 2.18, 0.23], "O51": [2.34, 2.45, 9.4], "O52": [8.77, 2.79, 3.06], "O53": [10.02, 6.48, 9.68], "O54": [5.26, 10.09, 4.49], "O55": [4.22, 5.5, 7.98], "O56": [8.57, 6.46, 1.55], "O57": [6.48, 1.84, 4.32], "O58": [3.57, 8.38, 7.98], "O59": [6.67, 10.97, 7.29], "O60": [7.33, 10.84, 9.79], "O61": [0.13, 5.08, 4.43], "O62": [7.0, 8.8, 5.87], "O63": [0.42, 2.4, 4.34], "O64": [8.83, 2.14, 5.75], "O65": [1.35, 4.74, 10.56], "O66": [10.68, 10.97, 4.02], "O67": [6.36, 8.0, 1.96], "O68": [7.37, 2.75, 7.96], "O69": [8.59, 9.35, 1.06], "O70": [3.64, 8.67, 2.54], "O71": [2.53, 3.62, 7.25], "O72": [4.54, 1.8, 2.78], "O73": [8.55, 0.98, 1.52], "O74": [10.65, 4.05, 6.44], "O75": [2.51, 5.83, 5.66], "O76": [3.22, 0.0, 0.67], "O77": [6.55, 5.36, 8.98], "O78": [4.63, 5.95, 2.85], "O79": [8.79, 7.82, 4.11], "O80": [1.26, 8.44, 8.75], "O81": [4.18, 0.38, 8.78], "O82": [0.54, 10.55, 1.32], "O83": [3.32, 10.74, 6.54], "O84": [2.19, -0.24, 3.37], "O85": [8.21, 5.38, 3.88], "O86": [5.37, 4.34, 5.25], "O87": [2.31, 6.24, 1.68], "O88": [6.34, 3.89, 2.11], "O89": [6.27, 7.04, 4.18], "O90": [4.9, 2.24, 6.76], "O91": [5.87, 8.63, 8.04], "O92": [10.81, 4.87, 1.8], "O93": [6.27, 1.91, 0.17], "O94": [0.72, 1.14, 7.0], "O95": [8.09, 4.01, 0.23], "O96": [6.27, 10.57, 2.16], "O97": [10.72, 7.36, 6.23], "O98": [2.37, 8.43, 0.4], "O99": [3.75, 7.97, 5.53], "O100": [9.25, 10.14, 6.7], "O101": [8.51, 7.34, 7.49], "O102": [0.61, 8.02, 3.7], "O103": [9.55, 9.42, 9.36], "O104": [4.92, 3.32, 8.99], "O105": [7.22, 8.08, 9.89], "O106": [3.35, 6.57, 10.04], "O107": [1.63, 10.9, 9.43], "O108": [9.58, 1.03, 8.72], "B109": [4.37, 1.29, 10.65]}}, "gap_in_hse06_ev": 5.43, "gap_in_r2scan_ev": 4.33, "levels": [{"charges": "+3/+2", "above_valence_edge_in_hse06_ev": 4.56, "below_conduction_edge_in_hse06_ev": 0.87, "above_valence_edge_in_r2scan_ev": 3.89, "notes_on_hse06": ["Here a carrier lies mainly on the film's atoms beyond the defect's first neighbours at charge +2, in a trap that the film has anyway or that the defect made."]}, {"charges": "+2/+1", "above_valence_edge_in_hse06_ev": 4.48, "below_conduction_edge_in_hse06_ev": 0.96, "above_valence_edge_in_r2scan_ev": 3.61, "notes_on_hse06": ["Here a carrier lies mainly on the film's atoms beyond the defect's first neighbours at charge +2 and +1, in a trap that the film has anyway or that the defect made."]}, {"charges": "+3/+1", "above_valence_edge_in_hse06_ev": 4.52, "below_conduction_edge_in_hse06_ev": 0.91, "above_valence_edge_in_r2scan_ev": 3.75, "notes_on_hse06": ["Here a carrier lies mainly on the film's atoms beyond the defect's first neighbours at charge +1, in a trap that the film has anyway or that the defect made."]}], "states_in_hse06": [{"charge": "+3", "unpaired_electrons": 0, "lowest_of_the_charges_tried_at_fermi_levels": "below 4.52 eV", "formation_energy_in_r2scan_ev": -8.83, "correction_included_in_hse06_ev": 0.78, "bonds_of_the_added_B": "O at 1.46, O at 1.47, O at 1.49, O at 1.50 Å", "unpaired_electrons_tried_in_either_method": [0], "starts": {"HSE06": 2, "r²SCAN": 12}, "largest_force_ev_per_angstrom": 0.036, "relaxed_positions_of_atoms_that_moved_over_0.15_angstrom": {"Hf2": [6.7, 9.04, 3.68], "Hf3": [1.25, 0.56, 4.95], "Hf4": [10.21, 2.34, 2.37], "Hf6": [5.87, 1.12, 8.34], "Hf7": [9.21, 11.34, 10.86], "Hf9": [9.34, 3.99, 4.93], "Hf10": [2.69, 4.47, 9.19], "Hf11": [6.19, 4.31, 7.35], "Hf12": [5.89, 4.04, 10.45], "Hf13": [2.82, 1.64, 7.65], "Hf15": [5.55, 6.92, 9.01], "Hf16": [3.4, 9.4, 9.31], "Hf17": [7.51, 6.72, 5.65], "Hf19": [2.59, 4.17, 1.81], "Hf20": [4.92, 9.14, 6.39], "Hf21": [9.68, 4.47, 0.07], "Hf23": [10.04, 6.48, 2.99], "Hf24": [7.92, 9.32, 7.97], "Hf25": [6.64, 1.91, 2.33], "Hf26": [0.39, 10.11, 8.17], "Hf27": [4.33, 6.02, 4.74], "Hf30": [1.47, 1.27, 0.07], "Hf31": [9.02, 8.01, 10.79], "Hf32": [10.27, 2.71, 7.85], "Hf33": [4.68, 2.6, 4.82], "Hf36": [8.15, 0.89, 5.22], "O37": [5.75, 6.39, 6.77], "O38": [1.32, 9.55, 6.17], "O39": [8.26, 10.14, 4.18], "O42": [3.81, 3.83, 0.36], "O43": [8.22, 4.97, 6.45], "O44": [4.82, 8.43, 10.42], "O46": [3.05, 12.67, 5.62], "O47": [9.6, 4.27, 8.8], "O48": [5.79, 5.86, 0.38], "O49": [3.18, 4.08, 3.93], "O50": [10.27, 2.35, 0.24], "O51": [1.44, 2.67, 9.13], "O52": [8.61, 2.53, 3.71], "O54": [5.07, 10.04, 4.49], "O55": [4.66, 4.78, 8.67], "O56": [8.66, 6.29, 1.37], "O57": [6.46, 1.66, 4.44], "O58": [3.78, 7.98, 7.88], "O59": [7.14, 11.12, 7.04], "O60": [7.51, 10.89, 9.68], "O62": [6.86, 8.71, 5.8], "O63": [0.47, 2.52, 4.43], "O64": [8.97, 2.39, 6.34], "O65": [1.18, 4.8, 10.8], "O66": [10.35, 11.19, 4.4], "O68": [6.69, 2.87, 8.75], "O70": [3.63, 8.78, 2.35], "O72": [4.51, 1.8, 2.96], "O73": [8.46, 1.26, 1.56], "O74": [10.76, 4.29, 6.55], "O76": [3.4, 0.76, 0.7], "O77": [6.92, 5.44, 8.91], "O78": [4.61, 5.84, 2.72], "O79": [8.81, 7.7, 4.19], "O80": [1.49, 8.49, 8.63], "O81": [4.8, 0.0, 9.92], "O82": [0.57, 10.53, 1.1], "O83": [4.08, 10.69, 7.54], "O84": [1.97, -0.25, 3.22], "O90": [5.05, 2.34, 6.85], "O91": [5.95, 8.93, 8.15], "O92": [10.22, 4.31, 2.08], "O93": [5.66, 1.81, 0.4], "O94": [0.87, 1.11, 6.96], "O95": [7.91, 3.8, 0.33], "O96": [6.14, 10.51, 2.16], "O98": [2.42, 8.47, 0.26], "O99": [3.67, 7.9, 5.37], "O100": [9.46, 10.14, 6.72], "O101": [8.49, 7.44, 7.36], "O104": [4.02, 2.04, 9.29], "O106": [3.27, 6.44, 10.02], "O107": [2.09, 10.99, 9.29], "O108": [10.0, 1.01, 8.92]}}, {"charge": "+2", "unpaired_electrons": 1, "carriers": "some trapped elsewhere in the film", "formation_energy_in_r2scan_ev": -4.93, "correction_included_in_hse06_ev": 0.45, "bonds_of_the_added_B": "O at 1.45, O at 1.47, O at 1.50, O at 1.51 Å", "atoms_with_most_spin": [{"atom": "Hf35", "spin": 0.29, "from_the_added_atom_angstrom": 3.2, "bonds": "O at 2.03, O at 2.06, O at 2.08, O at 2.13, O at 2.25, O at 2.27 Å"}, {"atom": "Hf3", "spin": 0.24, "from_the_added_atom_angstrom": 6.0, "bonds": "O at 2.00, O at 2.08, O at 2.10, O at 2.15, O at 2.18, O at 2.24 Å"}], "unpaired_electrons_tried_in_either_method": [1], "starts": {"HSE06": 3, "r²SCAN": 22}, "largest_force_ev_per_angstrom": 0.039, "relaxed_positions_of_atoms_that_moved_over_0.15_angstrom": {"Hf3": [1.38, 0.54, 4.91], "Hf4": [10.22, 2.3, 2.39], "Hf5": [6.75, 5.78, 2.33], "Hf6": [5.86, 1.11, 8.33], "Hf7": [9.21, 11.34, 10.84], "Hf9": [9.36, 3.98, 4.91], "Hf10": [2.7, 4.47, 9.22], "Hf11": [6.19, 4.31, 7.34], "Hf12": [5.91, 4.03, 10.45], "Hf13": [2.82, 1.67, 7.67], "Hf15": [5.55, 6.91, 9.01], "Hf16": [3.4, 9.41, 9.3], "Hf19": [2.6, 4.17, 1.83], "Hf20": [4.93, 9.15, 6.37], "Hf21": [9.7, 4.45, 0.07], "Hf22": [1.55, 8.92, 2.08], "Hf23": [10.04, 6.48, 2.99], "Hf24": [7.91, 9.31, 7.95], "Hf25": [6.63, 1.86, 2.33], "Hf26": [0.39, 10.11, 8.14], "Hf27": [4.35, 6.01, 4.75], "Hf30": [1.49, 1.24, 0.09], "Hf31": [9.0, 8.0, 10.77], "Hf32": [10.29, 2.7, 7.83], "Hf33": [4.66, 2.58, 4.81], "Hf35": [4.03, 10.77, 2.94], "Hf36": [8.18, 0.9, 5.22], "O37": [5.75, 6.38, 6.73], "O38": [1.35, 9.54, 6.15], "O39": [8.3, 10.15, 4.16], "O42": [3.83, 3.83, 0.38], "O44": [4.82, 8.44, 10.42], "O46": [2.99, 12.84, 5.69], "O47": [9.62, 4.26, 8.79], "O48": [5.8, 5.86, 0.37], "O49": [3.18, 4.09, 3.93], "O50": [10.28, 2.32, 0.24], "O51": [1.43, 2.65, 9.16], "O52": [8.62, 2.52, 3.72], "O54": [5.15, 9.97, 4.47], "O55": [4.67, 4.78, 8.68], "O56": [8.66, 6.29, 1.37], "O57": [6.46, 1.64, 4.45], "O58": [3.78, 7.98, 7.87], "O59": [7.15, 11.13, 7.04], "O60": [7.49, 10.88, 9.68], "O63": [0.49, 2.53, 4.41], "O64": [8.98, 2.4, 6.33], "O65": [1.19, 4.81, 10.81], "O66": [10.41, 11.18, 4.41], "O68": [6.69, 2.86, 8.74], "O70": [3.6, 8.76, 2.38], "O72": [4.53, 1.81, 2.94], "O73": [8.46, 1.25, 1.56], "O74": [10.76, 4.3, 6.53], "O75": [2.58, 5.78, 5.79], "O76": [3.4, 0.77, 0.72], "O77": [6.93, 5.45, 8.88], "O78": [4.62, 5.84, 2.72], "O80": [1.48, 8.49, 8.62], "O81": [4.79, 0.0, 9.92], "O82": [0.54, 10.49, 0.97], "O83": [4.08, 10.71, 7.53], "O84": [1.78, -0.25, 3.02], "O90": [5.03, 2.34, 6.85], "O91": [5.94, 8.93, 8.14], "O92": [10.19, 4.28, 2.09], "O93": [5.67, 1.8, 0.4], "O94": [0.88, 1.1, 6.95], "O95": [7.93, 3.8, 0.27], "O98": [2.43, 8.47, 0.24], "O99": [3.68, 7.9, 5.37], "O100": [9.47, 10.13, 6.7], "O104": [4.01, 2.05, 9.31], "O107": [2.09, 10.98, 9.29], "O108": [9.93, 1.01, 8.86]}}, {"charge": "+1", "unpaired_electrons": 0, "carriers": "some trapped elsewhere in the film", "lowest_of_the_charges_tried_at_fermi_levels": "above 4.52 eV", "formation_energy_in_r2scan_ev": -1.33, "correction_included_in_hse06_ev": 0.28, "bonds_of_the_added_B": "O at 1.44, O at 1.47, O at 1.50, O at 1.51 Å", "trapped_pairs": [{"what": "a pair of electrons", "mainly_on": [{"atom": "Hf35", "share": 0.23, "from_the_added_atom_angstrom": 3.3, "bonds": "O at 2.04, O at 2.04, O at 2.08, O at 2.16, O at 2.31, O at 2.36 Å"}, {"atom": "Hf3", "share": 0.21, "from_the_added_atom_angstrom": 5.9, "bonds": "O at 2.04, O at 2.08, O at 2.09, O at 2.15, O at 2.22, O at 2.33 Å"}]}], "other_minima": [{"uncorrected_energy_over_this_in_hse06_ev": 0.65, "unpaired_electrons": 0, "carriers": "on or beside the defect"}], "unpaired_electrons_tried_in_either_method": [0, 2], "starts": {"HSE06": 3, "r²SCAN": 32}, "largest_force_ev_per_angstrom": 0.029, "relaxed_positions_of_atoms_that_moved_over_0.15_angstrom": {"Hf3": [1.48, 0.52, 4.92], "Hf4": [10.23, 2.24, 2.45], "Hf5": [6.75, 5.76, 2.33], "Hf6": [5.82, 1.11, 8.36], "Hf7": [9.21, 11.33, 10.85], "Hf9": [9.36, 3.98, 4.9], "Hf10": [2.69, 4.48, 9.26], "Hf11": [6.15, 4.29, 7.32], "Hf12": [5.9, 4.03, 10.45], "Hf13": [2.79, 1.69, 7.71], "Hf15": [5.52, 6.92, 9.01], "Hf16": [3.4, 9.41, 9.3], "Hf19": [2.59, 4.16, 1.86], "Hf20": [4.9, 9.24, 6.32], "Hf21": [9.72, 4.41, 0.1], "Hf22": [1.56, 8.92, 2.1], "Hf23": [10.05, 6.49, 2.99], "Hf24": [7.88, 9.3, 7.94], "Hf25": [6.63, 1.85, 2.36], "Hf27": [4.39, 6.01, 4.79], "Hf30": [1.5, 1.23, 0.13], "Hf32": [10.29, 2.68, 7.84], "Hf33": [4.56, 2.48, 4.8], "Hf35": [4.04, 10.75, 3.03], "Hf36": [8.14, 0.9, 5.25], "O37": [5.73, 6.34, 6.67], "O38": [1.34, 9.53, 6.16], "O39": [8.34, 10.18, 4.17], "O42": [3.83, 3.84, 0.41], "O43": [8.21, 4.95, 6.44], "O44": [4.81, 8.43, 10.43], "O46": [2.89, 12.93, 5.78], "O47": [9.64, 4.25, 8.81], "O48": [5.8, 5.85, 0.37], "O50": [10.28, 2.3, 0.27], "O51": [1.42, 2.64, 9.2], "O52": [8.59, 2.5, 3.73], "O54": [5.26, 9.82, 4.39], "O55": [4.65, 4.79, 8.69], "O56": [8.66, 6.27, 1.37], "O57": [6.43, 1.61, 4.48], "O58": [3.78, 7.97, 7.89], "O59": [7.11, 11.13, 7.05], "O60": [7.48, 10.87, 9.69], "O63": [0.46, 2.55, 4.43], "O64": [8.97, 2.4, 6.34], "O65": [1.18, 4.8, 10.83], "O66": [10.49, 11.18, 4.35], "O68": [6.67, 2.86, 8.73], "O70": [3.59, 8.74, 2.4], "O71": [2.61, 3.71, 7.36], "O73": [8.47, 1.24, 1.58], "O74": [10.74, 4.3, 6.54], "O75": [2.6, 5.79, 5.8], "O76": [3.41, 0.77, 0.76], "O77": [6.9, 5.46, 8.85], "O78": [4.63, 5.83, 2.74], "O80": [1.48, 8.5, 8.63], "O81": [4.77, 0.0, 9.95], "O82": [0.53, 10.47, 0.98], "O83": [4.05, 10.73, 7.6], "O84": [1.79, -0.25, 3.01], "O90": [4.97, 2.31, 6.88], "O91": [5.91, 8.94, 8.11], "O92": [10.17, 4.24, 2.12], "O93": [5.68, 1.8, 0.4], "O94": [0.87, 1.08, 6.98], "O95": [7.94, 3.8, 0.23], "O98": [2.43, 8.46, 0.26], "O99": [3.69, 7.91, 5.39], "O100": [9.46, 10.14, 6.7], "O104": [4.0, 2.06, 9.35], "O106": [3.27, 6.44, 10.04], "O107": [2.06, 10.98, 9.33], "O108": [9.89, 1.0, 8.86]}}]}